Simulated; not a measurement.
{"formula": "MgZnCo4S8", "space_group": "F-43m", "property": "Pockels effect", "method": {"name": "r²SCAN perturbation theory for χ⁽²⁾, the Raman tensors, the Born charges and the vibrations at Γ, in a clamped cell at 0 K and at low optical frequency", "program": "The DFT code, with our own scripts for combining those by Veithen, Gonze and Ghosez's formula", "known_error": "In our tests on three crystals whose gaps in r²SCAN are under 1.5 eV, CdSe's r was 0.9 times the measured one, GaAs's 1.4 times, and CuCl's had the wrong sign."}, "notes": ["r is in Voigt's notation, with x, y and z along a, b and c. Symmetry gives the entries that aren't listed, and all change sign in the inverted crystal.", "Each largest value is over all polarisations of the light and directions of the field. The field's sense, which isn't given, is the one that makes r positive, and its parts' signs follow that.", "A field E changes the refractive index n by −n³rE/2.", "A direction in square brackets is a lattice vector's."], "values": {"largest_r_pm_per_V": 0.79, "largest_n3r_pm_per_V": 30.1, "largest_n3r_over_the_permittivity_along_the_field_pm_per_V": 2.42, "of_the_largest_r": {"light_polarised": "along [111]", "field": "along [111]", "electrons_part_pm_per_V": 0.59, "ions_part_pm_per_V": 0.2, "clamped_permittivity_along_the_field": 12.4, "vibrations_that_give_most": [{"frequency_cm-1": 191, "part_pm_per_V": 0.13, "kinetic_energy": "42% on Mg, 37% on S and 21% on Co"}, {"frequency_cm-1": 429, "part_pm_per_V": -0.07, "kinetic_energy": "63% on S and 31% on Mg"}, {"frequency_cm-1": 280, "part_pm_per_V": 0.06, "kinetic_energy": "54% on Co, 26% on S and 12% on Mg"}]}, "r_pm_per_V": {"r41": -0.68}, "electrons_parts_pm_per_V": {"r41": -0.51}, "ions_parts_pm_per_V": {"r41": -0.17}, "refractive_index": 3.368}, "structure": {"cell": {"a": 9.672}, "sites": [["Mg", "4a", 0, 0, 0], ["Zn", "4c", 0.25, 0.25, 0.25], ["Co", "16e", 0.6254, 0.6254, 0.6254], ["S", "16e", 0.3898, 0.3898, 0.3898], ["S", "16e", 0.8576, 0.8576, 0.8576]], "relaxed_in": "r²SCAN", "starting_structure": "a calculated one from the Materials Project"}, "ground_state": {"method": "r²SCAN", "program": "dft", "energy_above_hull_meV_per_atom": 40, "magnetic_order": "none"}, "notes_on_the_results": {"notes": ["The electrons' response keeps r²SCAN's own gap, which is about 1.1 eV on its k-mesh, though a mesh can miss the band edges. The cell is clamped, as above its acoustic resonances, so the part that a piezoelectric strain adds is left out.", "The product n³r is largest for about the same light and field as r.", "The ratio of n³r to the clamped permittivity along the field is largest for about the same light and field as r.", "The remaining notes are on the crystal's structure and ground state.", "At its size, the gap in r²SCAN is typically 20 to 40% too narrow, by our tests, and can be under half the real one."]}, "run_times": {"this_property": ["r²SCAN DFPT Raman tensors and χ⁽²⁾ with their ground state (14 atoms, 4×4×4 k-mesh, further k-points of its own for the field's response): 90 s on 16 vCPUs (Intel Xeon).", "r²SCAN DFPT Γ-point phonons, permittivity and Born charges with their ground state (14 atoms, 5×5×5 k-mesh, further k-points of its own for the field's response): 55 s on 16 vCPUs (Intel Xeon).", "Together these used 39 vCPU-minutes."]}}